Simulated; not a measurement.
{"formula": "Cu2MnAl", "space_group": "Fm-3m", "property": "relaxed structure and formation energy", "method": {"name": "r²SCAN", "program": "dft", "known_error": "On magnetic metals in our tests, it missed measured formation enthalpies by 0.08 eV per atom and volumes by 2% on average."}, "notes": ["A learned potential took the relaxation's first steps, and DFT finished it. No distortion of lower symmetry was looked for, except any that an order of spins or orbitals brings, so the crystal may be unstable against one.", "The hull is built from a list of measured and predicted phases of these elements, in the same method. Most of those were relaxed by a learned potential and then loosely by DFT, which in a few left the potential's cell as it was.", "In our tests the cohesive energies of 22 transition metals missed by 0.4 eV per atom on average, and a compound carries its elements' errors in proportion.", "The states at the Fermi level are averaged over about 0.1 eV.", "The formation energy is relative to fcc Cu, antiferromagnetic δ-Mn (lower in r²SCAN than its usual form) and fcc Al.", "Our list of phases has no other structure of this formula, so none was compared.", "r²SCAN can give a metal moments that are too large, or that the real one lacks, and can choose the wrong order."], "values": {"formation_energy_eV_per_atom": -0.227, "energy_above_hull_meV_per_atom": 0, "cohesive_energy_eV_per_atom": 3.88, "band_gap_eV": 0.0, "states_at_fermi_level_per_eV_per_atom": 0.3, "unenhanced_sommerfeld_coefficient_mJ_per_K2_per_mol_of_atoms": 0.72, "density_g_per_cm3": 6.74, "volume_Å3_per_atom": 12.88, "magnetic_order": "ferromagnetic", "kind_of_order_is_decided_in_this_method": true, "net_moment_μB_per_formula_unit": 3.78, "dimensions_of_bonding": 3, "is_polar": false, "nearest_neighbours_Å": {"Cu–Al": 2.56, "Cu–Mn": 2.56}, "neighbours": {"Cu": "4 Al at 2.56 Å, 4 Mn at 2.56 Å and 6 Cu at 2.95 Å", "Mn": "8 Cu at 2.56 Å and 6 Al at 2.95 Å", "Al": "8 Cu at 2.56 Å and 6 Mn at 2.95 Å"}, "lowest_mixture_of_other_formulas": [{"formula": "Mn2Cu3Al", "space_group": "R-3m", "share_of_atoms": 0.571, "formation_energy_eV_per_atom": -0.197, "structure_is_from": "the Materials Project"}, {"formula": "Cu9Al4", "space_group": "P-43m", "share_of_atoms": 0.309, "formation_energy_eV_per_atom": -0.23, "structure_is_from": "the Materials Project"}, {"formula": "MnAl", "space_group": "P4/mmm", "share_of_atoms": 0.119, "formation_energy_eV_per_atom": -0.324, "structure_is_from": "the Materials Project"}], "energy_above_that_mixture_meV_per_atom": -5}, "measured": ["Measured at an unlisted temperature: a = 5.950 Å (Wyckoff, The Structure of Crystals, second edition, 1931; COD 5910083). Cells that old were often given in kX units, and so may be 0.2% too short. The relaxed volume is 2.1% smaller.", "The measured magnetic order is ferromagnetic, at 4 K, by vibrating-sample magnetometry, on single crystals (Neubauer et al., arXiv:1207.2803, 2012).", "The measured net moment is about 3.6 μB per formula unit, at 4 K, by vibrating-sample magnetometry, on single crystals (Neubauer et al., arXiv:1207.2803, 2012).", "The measured Curie temperature is 614 K, by thermomagnetic measurement, on an alloy quenched from 850 °C (Dubois and Chevereau, Journal of Materials Science, 1979).", "The measured spin-wave stiffness is 167 meV Å², at 4.2 K (quoted by Galanakis and Şaşıoğlu, arXiv:1110.2156, 2011).", "The measured bulk modulus is 109.9 GPa, at 300 K, from the elastic constants (assessed by Wu et al., arXiv:1704.01752, 2017).", "The measured isotropic shear modulus is 50.9 GPa, at 300 K, from the elastic constants (assessed by Wu et al., arXiv:1704.01752, 2017). In a magnet, the spins and their domains can soften a measured modulus.", "The measured isotropic Young's modulus is 132.2 GPa, at 300 K, from the elastic constants (assessed by Wu et al., arXiv:1704.01752, 2017). In a magnet, the spins and their domains can soften a measured modulus.", "The measured elastic constants are C₁₁ = 136.1 GPa, C₁₂ = 96.8 GPa and C₄₄ = 94.1 GPa, at 300 K, from sound velocities (quoted by Wu et al., arXiv:1704.01752, 2017). In a magnet, the spins and their domains can soften a measured modulus.", "A real order can be non-collinear, or repeat over a longer distance than any of the few arrangements that are calculated.", "A measured moment includes the orbital part, which a calculation without spin–orbit coupling leaves out.", "Measured: band gap 0 eV (Heusler, metallic, no gap).", "Measured: density 6.6 g/cm³ (β, ordered Heusler, calculated from X-ray structure).", "Measured: density 6.55 g/cm³ (bcc, 298 K).", "Measured: saturation moment per atom 1 μB (Heusler).", "Measured: saturation moment per atom 0.95 μB (moment per Mn).", "Measured: volume 13.17 Å³/atom (diffraction)."], "structure": {"cell": {"a": 5.907}, "sites": [["Cu", "8c", 0.25, 0.25, 0.25], ["Mn", "4a", 0, 0, 0], ["Al", "4b", 0.5, 0.5, 0.5]], "relaxed_in": "r²SCAN", "before_relaxation": {"source": "a measured one from the Crystallography Open Database", "space_group": "Fm-3m", "cell": {"a": 5.95}, "sites": [["Cu", "8c", 0.25, 0.25, 0.25], ["Mn", "4a", 0, 0, 0], ["Al", "4b", 0.5, 0.5, 0.5]]}}, "notes_on_the_results": {"notes": ["The relaxed crystal is itself among the listed phases, one from the Materials Project, and the Materials Project or the COD lists a sample in its space group."]}, "run_times": {"relaxation_and_ground_state": ["r²SCAN single point, 5 runs (spin-polarised): from 5 s (4 atoms, 6×6×6 k-mesh) to 59 s (8 atoms, 768 k-points) on 4 vCPUs, summing to 1.8 min.", "r²SCAN single point, 2 runs (16 atoms, 256 k-points, spin-polarised, light settings): 9 to 10 s each on 16 vCPUs (AMD EPYC).", "r²SCAN relaxation (4 atoms, 9×9×9 k-mesh, spin-polarised, 4 steps): 14 s on 4 vCPUs (Intel Xeon).", "r²SCAN relaxation, 2 runs (spin-polarised): 15 s (4 atoms, 16×16×16 k-mesh, 4 steps) and 54 s (8 atoms, 392 k-points, 6 steps) on 16 vCPUs.", "r²SCAN single point with band energies (4 atoms, 16×16×16 k-mesh, bands at 145 k-points, spin-polarised): 22 s on 4 vCPUs (Intel Xeon).", "Together these used 33 vCPU-minutes."]}}